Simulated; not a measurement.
{"formula": "Ba2ScTiS6", "space_group": "R-3m", "property": "band gap", "method": {"name": "HSE06, without phonons or spin–orbit coupling", "program": "dft", "known_error": "In our tests HSE06 closed several narrow gaps, of up to 0.3 eV, and an optical one of 0.75 eV. A zero can also be false where the real crystal has a lower symmetry."}, "notes": ["The calculation keeps the crystal's symmetry, so it could miss a gap that needs orbitals or charges to order, or atoms to pair."], "values": {"band_gap_eV": 0.0}, "structure": {"cell": {"a": 6.873, "c": 35.15}, "sites": [["Ba", "6c", 0, 0, 0.124], ["Ba", "6c", 0, 0, 0.2895], ["Sc", "3a", 0, 0, 0], ["Sc", "3b", 0, 0, 0.5], ["Ti", "6c", 0, 0, 0.4131], ["S", "18h", 0.1641, 0.8359, 0.6248], ["S", "18h", 0.1661, 0.8339, 0.4551]], "relaxed_in": "r²SCAN", "starting_structure": "a calculated one from the Alexandria database"}, "ground_state": {"method": "r²SCAN", "program": "dft", "energy_above_hull_meV_per_atom": 104, "band_gap_eV": 0.0, "magnetic_order": "none"}, "run_times": {"this_property": ["HSE06 single point with band energies (20 atoms, 32 k-points, bands at 6 k-points): 79 s on 16 vCPUs (Intel Xeon).", "HSE06 single point (20 atoms, 32 k-points): 41 s on 16 vCPUs (Intel Xeon).", "Together these used 32 vCPU-minutes."]}}